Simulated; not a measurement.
{"formula": "Ta6FeRu", "space_group": "I4/mmm", "property": "plasma frequency and Fermi velocity", "method": {"name": "r²SCAN", "program": "The DFT code and BoltzTraP2 26.3.1", "known_error": "In our tests on 28 metals, its plasma frequencies missed the measured ones by 13% in the median and were mostly too high, most of all in the magnets Fe and FeSn, at 1.7 and 2.6 times the measured."}, "notes": ["BoltzTraP2 interpolated the bands from 198 irreducible k-points. The sums over the Fermi surface are at 300 K, without spin–orbit coupling. The plasma frequency is Drude's, unscreened. All electrons are taken to have one mean free path λ, which isn't calculated. Correlations that make electrons heavier are left out.", "These are the figures of the magnetic order that is given, and can change much with that order.", "The remaining notes are on the crystal's structure and ground state.", "r²SCAN puts the magnetic metals Cr, Fe and Co too low in energy beside many of their compounds, so one that has been made can seem unstable, most of all where that element is among its competing phases.", "r²SCAN can give a metal moments that are too large, or that the real one lacks, and can choose the wrong order."], "values": {"plasma_frequency_eV": 4.34, "rms_fermi_velocity_1e5_m_per_s": 5.11, "resistivity_times_mean_free_path_1e-16_ohm_m2": 14.8, "lowest_plasma_frequency_eV": 3.33, "highest_plasma_frequency_eV": 4.76, "resistivity_times_mean_free_path_along_best_axis_1e-16_ohm_m2": 12.4, "resistivity_times_mean_free_path_along_worst_axis_1e-16_ohm_m2": 24.2}, "structure": {"cell": {"a": 4.512, "c": 13.041}, "sites": [["Ta", "4e", 0, 0, 0.2491], ["Ta", "8g", 0, 0.5, 0.1188], ["Fe", "2a", 0, 0, 0], ["Ru", "2b", 0, 0, 0.5]], "relaxed_in": "r²SCAN", "starting_structure": "a calculated one from the Alexandria database"}, "ground_state": {"method": "r²SCAN", "program": "dft", "energy_above_hull_meV_per_atom": 38, "magnetic_order": "antiferromagnetic"}, "notes_on_the_results": {"notes": ["The plasma frequency is 4.76 eV in the ab plane and 3.33 along c, with a root mean square of 4.34. On their own k-mesh, these sums have 0.46 states per eV and atom at the Fermi level.", "The resistivity times λ is 12.4 × 10⁻¹⁶ Ω m² in the ab plane and 24.2 along c, with a harmonic mean of 14.8."]}, "run_times": {"this_property": ["r²SCAN single point with band energies, 5 runs (16 atoms, 392 k-points, spin-polarised): from 21 s (bands at 42 k-points) to 87 s (bands at 320 k-points) on 16 vCPUs (AMD EPYC), summing to 4.4 min.", "BoltzTraP2, band interpolation and Boltzmann transport, 3 runs (16 atoms): from 8 s (34 bands, 42 irreducible k-points) to 11 s (38 bands, 198 irreducible k-points) on 4 vCPUs (Intel Xeon), summing to 28 s.", "Together these used 72 vCPU-minutes."]}}